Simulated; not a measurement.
{"series": "β-Hydride elimination from X in Hf(OMe)3X, in the gas", "what_changes": "the ligand X", "about": "These values are gathered from the members' own records, and the series may have further members that aren't given here. A pair of members is compared in the methods that have both. The methods disagree on it if two put it in opposite orders, each by more than any stated margin, and it's otherwise too close to tell if one is within that margin. Signs are counted likewise. A percentage is null where the mean size is within the margin. Agreement between methods doesn't show that they're right.", "quantities": [{"quantity": "the reaction's enthalpy at 298 K, in kJ/mol", "methods_and_checks": ["Single points, in Gaussian bases, on PBE0-D3(BJ) structures, with shared vibrational and spin–orbit terms. CCSD(T) is in a triple-zeta basis, with MP2's correction to quadruple zeta. A member may never have been made. The check that follows covers only the members that are marked as within it. On 16 measured enthalpies of reductive elimination (of H2, CH4, SiH4 or a halogen, mostly from groups 13 and 14), ωB97M-V is off by a mean of 11 kJ/mol (3.7%), and passes the marks that were set beforehand."], "members": [{"member": "HfEt(OMe)3 (X = Et)", "ωB97M-V": 114.4, "PBE0-D3(BJ)": 129.7, "r²SCAN-D4": 124.2, "ωB97M(2)": 117.7, "CCSD(T)": 112.9}, {"member": "Hf(nPr)(OMe)3 (X = nPr, propyl)", "ωB97M-V": 104.2, "PBE0-D3(BJ)": 116.8, "r²SCAN-D4": 111.1, "ωB97M(2)": 108.4, "CCSD(T)": 105.0}, {"member": "Hf(iPr)(OMe)3 (X = iPr, isopropyl)", "ωB97M-V": 96.9, "PBE0-D3(BJ)": 110.1, "r²SCAN-D4": 104.9, "ωB97M(2)": 101.5, "CCSD(T)": 97.9}, {"member": "Hf(iBu)(OMe)3 (X = iBu, isobutyl)", "ωB97M-V": 99.5, "PBE0-D3(BJ)": 108.6, "r²SCAN-D4": 102.4, "ωB97M(2)": 103.4, "CCSD(T)": 101.1}, {"member": "Hf(tBu)(OMe)3 (X = tBu, tert-butyl)", "ωB97M-V": 88.3, "PBE0-D3(BJ)": 99.0, "r²SCAN-D4": 94.4, "ωB97M(2)": 94.0, "CCSD(T)": 91.1}, {"member": "Hf(vinyl)(OMe)3 (X = vinyl, vinyl)", "ωB97M-V": 175.3, "PBE0-D3(BJ)": 196.0, "r²SCAN-D4": 189.6, "ωB97M(2)": 173.7, "CCSD(T)": 172.6}, {"member": "Hf(NHMe)(OMe)3 (X = NHMe, methylamido)", "ωB97M-V": 191.1, "PBE0-D3(BJ)": 205.2, "r²SCAN-D4": 202.7, "ωB97M(2)": 194.2, "CCSD(T)": 193.2}, {"member": "Hf(NMe2)(OMe)3 (X = NMe2, dimethylamido)", "ωB97M-V": 179.6, "PBE0-D3(BJ)": 192.2, "r²SCAN-D4": 189.1, "ωB97M(2)": 184.3, "CCSD(T)": 183.8}, {"member": "Hf(NEtMe)(OMe)3 (X = NEtMe, ethylmethylamido)", "ωB97M-V": 164.3, "PBE0-D3(BJ)": 173.2, "r²SCAN-D4": 169.4, "ωB97M(2)": 169.3, "CCSD(T)": 170.5}, {"member": "Hf(NEt2)(OMe)3 (X = NEt2, diethylamido)", "ωB97M-V": 162.2, "PBE0-D3(BJ)": 171.0, "r²SCAN-D4": 166.6, "ωB97M(2)": 167.1, "CCSD(T)": 168.8}, {"member": "Hf(NiPr2)(OMe)3 (X = NiPr2, diisopropylamido)", "ωB97M-V": 162.1, "PBE0-D3(BJ)": 166.8, "r²SCAN-D4": 162.2, "ωB97M(2)": 167.6, "CCSD(T)": 169.2}, {"member": "Hf(OMe)4 (X = OMe, methoxo)", "ωB97M-V": 242.4, "PBE0-D3(BJ)": 252.3, "r²SCAN-D4": 253.3, "ωB97M(2)": 243.6, "CCSD(T)": 250.5}, {"member": "Hf(OMe)3(OEt) (X = OEt, ethoxo)", "ωB97M-V": 218.9, "PBE0-D3(BJ)": 226.1, "r²SCAN-D4": 225.5, "ωB97M(2)": 221.9, "CCSD(T)": 231.2}, {"member": "Hf(OMe)3(OiPr) (X = OiPr, isopropoxo)", "ωB97M-V": 206.4, "PBE0-D3(BJ)": 211.5, "r²SCAN-D4": 210.5, "ωB97M(2)": 210.9, "CCSD(T)": 221.4}], "agreement": {"margin": 4.0, "all methods": {"on_each_member's_sign": {"agree": 14, "disagree": 0}, "on_each_pair's_order": {"agree": 82, "disagree": 0, "too_close_to_tell": 9}}, "PBE0-D3(BJ) against ωB97M-V": {"on_each_member's_sign": {"agree": 14, "disagree": 0}, "on_each_pair's_order": {"agree": 86, "disagree": 0, "too_close_to_tell": 5}, "mean_difference": 10.9, "mean_absolute_difference_as_percent_of_the_mean_size": 6.9, "mean_absolute_difference_in_changes_between_members_as_percent_of_their_mean_size": 8.4}, "r²SCAN-D4 against ωB97M-V": {"on_each_member's_sign": {"agree": 14, "disagree": 0}, "on_each_pair's_order": {"agree": 86, "disagree": 0, "too_close_to_tell": 5}, "mean_difference": 7.16, "mean_absolute_difference_as_percent_of_the_mean_size": 4.5, "mean_absolute_difference_in_changes_between_members_as_percent_of_their_mean_size": 7.7}, "ωB97M(2) against ωB97M-V": {"on_each_member's_sign": {"agree": 14, "disagree": 0}, "on_each_pair's_order": {"agree": 87, "disagree": 0, "too_close_to_tell": 4}, "mean_difference": 3.71, "mean_absolute_difference_as_percent_of_the_mean_size": 2.5, "mean_absolute_difference_in_changes_between_members_as_percent_of_their_mean_size": 3.4}, "CCSD(T) against ωB97M-V": {"on_each_member's_sign": {"agree": 14, "disagree": 0}, "on_each_pair's_order": {"agree": 83, "disagree": 0, "too_close_to_tell": 8}, "mean_difference": 4.54, "mean_absolute_difference_as_percent_of_the_mean_size": 3.3, "mean_absolute_difference_in_changes_between_members_as_percent_of_their_mean_size": 10.0}}}, {"quantity": "the saddle point's enthalpy over the separate reactants at 298 K, in kJ/mol", "methods_and_checks": ["Single points, in Gaussian bases, on PBE0-D3(BJ) structures, with shared vibrational and spin–orbit terms. CCSD(T) is in a triple-zeta basis, with MP2's correction to quadruple zeta. A member may never have been made. The check that follows covers only the members that are marked as within it. A check on 9 measured activation energies (of β-hydride elimination from alkyls of B, Al and Ga, and of the decay of SiH4, Si2H6 and GeH4) missed its marks, as only 5 gave a saddle in PBE0. With ωB97M-V added for such saddles, 9 of the same cases give one, and ωB97M-V is off by a mean of 10 kJ/mol (6.3%), and most on Si2H6, whose saddle lies under its products. Its changes between like molecules are 83% off, and too few are clear for a verdict."], "members": [{"member": "HfEt(OMe)3 (X = Et)", "ωB97M-V": 149.0, "PBE0-D3(BJ)": 149.0, "r²SCAN-D4": 139.5, "ωB97M(2)": 150.9, "CCSD(T)": 151.7}, {"member": "Hf(nPr)(OMe)3 (X = nPr, propyl)", "ωB97M-V": 138.6, "PBE0-D3(BJ)": 138.2, "r²SCAN-D4": 129.0, "ωB97M(2)": 140.5, "CCSD(T)": 142.4}, {"member": "Hf(iPr)(OMe)3 (X = iPr, isopropyl)", "ωB97M-V": 146.0, "PBE0-D3(BJ)": 144.4, "r²SCAN-D4": 135.7, "ωB97M(2)": 148.4, "CCSD(T)": 149.0}, {"member": "Hf(iBu)(OMe)3 (X = iBu, isobutyl)", "ωB97M-V": 132.4, "PBE0-D3(BJ)": 130.6, "r²SCAN-D4": 121.1, "ωB97M(2)": 133.1, "CCSD(T)": 136.1}, {"member": "Hf(tBu)(OMe)3 (X = tBu, tert-butyl)", "ωB97M-V": 150.6, "PBE0-D3(BJ)": 147.3, "r²SCAN-D4": 139.2, "ωB97M(2)": 153.4, "CCSD(T)": 154.0}, {"member": "Hf(vinyl)(OMe)3 (X = vinyl, vinyl)", "ωB97M-V": 201.3, "PBE0-D3(BJ)": 208.8, "r²SCAN-D4": 199.3, "ωB97M(2)": 201.3, "CCSD(T)": 203.9}, {"member": "Hf(NHMe)(OMe)3 (X = NHMe, methylamido)", "note": "In enthalpy the saddle lies below the separate products, so parting those takes more than this barrier.", "ωB97M-V": 176.3, "PBE0-D3(BJ)": 183.6, "r²SCAN-D4": 173.3, "ωB97M(2)": 178.0, "CCSD(T)": 180.4}, {"member": "Hf(NMe2)(OMe)3 (X = NMe2, dimethylamido)", "note": "In enthalpy the saddle lies below the separate products, so parting those takes more than this barrier.", "ωB97M-V": 174.2, "PBE0-D3(BJ)": 179.2, "r²SCAN-D4": 168.1, "ωB97M(2)": 176.5, "CCSD(T)": 177.9}, {"member": "Hf(NEtMe)(OMe)3 (X = NEtMe, ethylmethylamido)", "note": "In enthalpy the saddle lies below the separate products, so parting those takes more than this barrier.", "ωB97M-V": 162.0, "PBE0-D3(BJ)": 167.7, "r²SCAN-D4": 156.8, "ωB97M(2)": 164.8, "CCSD(T)": 167.6}, {"member": "Hf(NEt2)(OMe)3 (X = NEt2, diethylamido)", "note": "In enthalpy the saddle lies below the separate products, so parting those takes more than this barrier.", "ωB97M-V": 159.7, "PBE0-D3(BJ)": 161.4, "r²SCAN-D4": 149.5, "ωB97M(2)": 162.0, "CCSD(T)": 164.4}, {"member": "Hf(NiPr2)(OMe)3 (X = NiPr2, diisopropylamido)", "note": "In enthalpy the saddle lies below the separate products, so parting those takes more than this barrier.", "ωB97M-V": 159.8, "PBE0-D3(BJ)": 162.9, "r²SCAN-D4": 152.1, "ωB97M(2)": 162.2, "CCSD(T)": 166.8}, {"member": "Hf(OMe)4 (X = OMe, methoxo)", "note": "In enthalpy the saddle lies below the separate products, so parting those takes more than this barrier.", "ωB97M-V": 225.1, "PBE0-D3(BJ)": 237.1, "r²SCAN-D4": 231.5, "ωB97M(2)": 227.1, "CCSD(T)": 234.9}, {"member": "Hf(OMe)3(OEt) (X = OEt, ethoxo)", "note": "PBE0-D3(BJ) gave no saddle here that could be followed down to both sides, so for this barrier the structures and vibrations of the saddle and the reactants are ωB97M-V's. In enthalpy the saddle lies below the separate products, so parting those takes more than this barrier.", "ωB97M-V": 196.4, "PBE0-D3(BJ)": 202.7, "r²SCAN-D4": 193.9, "ωB97M(2)": 200.3, "CCSD(T)": 210.3}, {"member": "Hf(OMe)3(OiPr) (X = OiPr, isopropoxo)", "note": "In enthalpy the saddle lies below the separate products, so parting those takes more than this barrier.", "ωB97M-V": 176.6, "PBE0-D3(BJ)": 183.9, "r²SCAN-D4": 175.0, "ωB97M(2)": 181.7, "CCSD(T)": 192.9}], "agreement": {"margin": 4.0, "all methods": {"on_each_member's_sign": {"agree": 14, "disagree": 0}, "on_each_pair's_order": {"agree": 81, "disagree": 1, "too_close_to_tell": 9}}, "PBE0-D3(BJ) against ωB97M-V": {"on_each_member's_sign": {"agree": 14, "disagree": 0}, "on_each_pair's_order": {"agree": 82, "disagree": 0, "too_close_to_tell": 9}, "mean_difference": 3.49, "mean_absolute_difference_as_percent_of_the_mean_size": 2.7, "mean_absolute_difference_in_changes_between_members_as_percent_of_their_mean_size": 17.7}, "r²SCAN-D4 against ωB97M-V": {"on_each_member's_sign": {"agree": 14, "disagree": 0}, "on_each_pair's_order": {"agree": 82, "disagree": 0, "too_close_to_tell": 9}, "mean_difference": -6.0, "mean_absolute_difference_as_percent_of_the_mean_size": 4.1, "mean_absolute_difference_in_changes_between_members_as_percent_of_their_mean_size": 18.9}, "ωB97M(2) against ωB97M-V": {"on_each_member's_sign": {"agree": 14, "disagree": 0}, "on_each_pair's_order": {"agree": 82, "disagree": 0, "too_close_to_tell": 9}, "mean_difference": 2.3, "mean_absolute_difference_as_percent_of_the_mean_size": 1.4, "mean_absolute_difference_in_changes_between_members_as_percent_of_their_mean_size": 4.5}, "CCSD(T) against ωB97M-V": {"on_each_member's_sign": {"agree": 14, "disagree": 0}, "on_each_pair's_order": {"agree": 82, "disagree": 1, "too_close_to_tell": 8}, "mean_difference": 6.02, "mean_absolute_difference_as_percent_of_the_mean_size": 3.6, "mean_absolute_difference_in_changes_between_members_as_percent_of_their_mean_size": 14.7}}}]}